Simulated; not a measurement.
{"formula": "GdAg2InO4", "space_group": "P-3m1", "property": "magnetic ordering temperature, exchange couplings and magnons", "method": {"name": "r²SCAN fit to collinear orders' energies, with a classical Monte Carlo", "program": "The DFT code and UppASD 6.0.2", "known_error": "Our tests had too few crystals with such spins to give its error."}, "notes": ["These values belong to the calculated collinear order, which may well not be the real one, and another order would have others.", "The couplings are from the energies of collinear orders, with the relaxed crystal held. 14 runs were made, in cells of up to 32 atoms. The k-meshes have 56 to 144 points.", "The model leaves out anisotropy, which can hold a collinear order against a small gain.", "The Curie–Weiss temperature is much rougher than an ordering temperature, and can have the wrong sign where couplings compete.", "A coupling's neighbours are the number of such pairs that an atom of its first site has, on average.", "With the same couplings, quantum spins S would have mean-field and Curie–Weiss temperatures (S + 1)/S times as large as these classical ones.", "The model leaves out the spins' dipolar energy, which matters where they order at a few kelvin.", "The remaining notes are on the crystal's structure and ground state.", "The gap of an oxide of Zn, Cd, In or tetravalent Sn in r²SCAN is often half the real one.", "r²SCAN can choose the wrong magnetic order, or give one to a crystal that really has none."], "caution": "Some of these results are doubtful; see the notes after them.", "structure": {"cell": {"a": 3.438, "c": 12.526}, "sites": [["Ag", "2d", "1/3", "2/3", 0.2541], ["Gd", "1a", 0, 0, 0], ["In", "1b", 0, 0, 0.5], ["O", "2d", "1/3", "2/3", 0.0896], ["O", "2d", "1/3", "2/3", 0.42]], "relaxed_in": "r²SCAN", "starting_structure": "a calculated one from the Open Quantum Materials Database"}, "values": {"neel_temperature_K": null, "mean_field_temperature_K": null, "curie_weiss_temperature_K": -34, "model_keeps_the_order": false, "magnon_bandwidth_meV": null, "mean_spins_with_what_they_induce_μB": {"Gd": 7.0}, "chief_couplings": [{"pair": "Gd–Gd", "distance_Å": 3.44, "neighbours": 6, "spins": "67% opposed", "J_meV": -1.46}, {"pair": "Gd–Gd", "distance_Å": 5.95, "neighbours": 6, "spins": "67% opposed", "J_meV": -0.01}, {"pair": "Gd–Gd", "distance_Å": 6.88, "neighbours": 6, "spins": "parallel", "J_meV": 0.0}, {"pair": "Gd–Gd", "distance_Å": 12.53, "neighbours": 2, "spins": "opposed", "J_meV": 0.0}]}, "ground_state": {"method": "r²SCAN", "program": "dft", "energy_above_hull_meV_per_atom": 37, "magnetic_order": "antiferromagnetic"}, "notes_on_the_results": {"notes": ["They are fitted to E = −Σ J e·e over pairs of unit vectors, so a positive J favours parallel spins. There are 4 couplings, out to 12.5 Å, which take in those of longer bonds. The fit misses the energies by 0.00 meV per spin, where those energies span 5.9 meV per spin.", "All of one atom's couplings add up to: Gd +2.93 meV. In such a sum each counts as positive where it favours this order. In the model, parallel spins lie 5.9 meV per spin above this order, with the structure held.", "Cooled in UppASD, the model ends in a spiral or canted state, 0.68 meV per spin below this order. That gain is 31.8% of the cooled state's energy. In that state the Gd–Gd pairs at 3.44 Å that are parallel in this order have a mean cosine of −0.50, and the Gd–Gd pairs at 3.44 Å that are opposed in this order have a mean cosine of −0.50.", "In a classical Monte Carlo (UppASD) the cooled state orders at 5.1 K, against 17 K in mean field. Since that state isn't the collinear order that was calculated, neither of its temperatures is given as a value. In one direction its order has next to no stiffness, since its layers or chains are hardly coupled or since couplings cancel, and a lone layer or chain of such spins never quite orders. So the Monte Carlo's figure is only an estimate: the temperature at which the order spreads across the finite sample that was simulated, or across one of its layers. Whether and where the real crystal orders would depend on its anisotropy and on quantum fluctuations, which are left out."]}, "run_times": {"this_property": ["r²SCAN single point, 14 runs (spin-polarised): from 25 s (16 atoms, 144 k-points) to 5.2 min (32 atoms, 72 k-points) on 4 vCPUs (Intel Xeon), summing to 29 min.", "UppASD, classical Heisenberg Monte Carlo temperature scan with the model's ground state (2 spins and 20 couplings per cell, supercells of some thousands of spins): 46 s on 16 vCPUs (AMD EPYC).", "Together these used 2.1 vCPU-hours."]}}